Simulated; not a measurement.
{"formula": "Ba3Zr2O7", "space_group": "I4/mmm", "property": "point defect", "of": {"defect": "Zr vacancy"}, "method": {"name": "r²SCAN supercell at one k-point, searched from several starting structures in PBEsol, corrected for its size, and set against HSE06's band edges", "program": "VASP 6.6.1, with our DFT code for the band edges and the permittivity, and pydefect 0.10.1 for the correction", "known_error": "This sort of defect wasn't checked systematically, but donors' levels deeper than 0.1 eV were 0.4 eV from measured ones on average, and anion vacancies' 0.6 eV, and localised holes were up to 0.8 eV too deep; formation energies were 0.5 eV off for Schottky and Frenkel pairs, nearly all in halides, and a like calculation of neutral oxygen vacancies was 0.8 eV off."}, "notes": ["Charges from +2 to −4 were calculated, in a supercell of 108 atoms whose images lie 12.6 Å apart. There, at one mean-value k-point, away from Γ, VASP relaxed 57 defect structures with PBEsol, and then, with r²SCAN, the best at each charge that the defect held. A relaxation stops, often at its first step in the second functional, once it is predicted to gain under 4 meV more in the first or 8 meV in the second, and that gain is counted. One that runs out of steps may have up to 50 meV left. The size correction (after Kumagai and Oba) uses a static permittivity of 24 to 45 by axis.", "At a charge of −2 or above, the vacancy's holes can bond the anions around it in many ways. So further starting structures brought those anions together, or moved one towards the empty site. The most promising new structures, if any, were also relaxed in r²SCAN, and count where it finds them clearly lower. A still lower one isn't ruled out.", "The remaining notes are on the crystal's structure and ground state.", "The gap in r²SCAN is typically 20 to 30% too narrow, by our tests."], "caution": "Some of these results are doubtful; see the notes after them.", "structure": {"cell": {"a": 4.204, "c": 21.853}, "sites": [["Ba", "2a", 0, 0, 0], ["Ba", "4e", 0, 0, 0.186], ["Zr", "4e", 0, 0, 0.4027], ["O", "2b", 0, 0, 0.5], ["O", "4e", 0, 0, 0.307], ["O", "8g", 0, 0.5, 0.0962]], "relaxed_in": "r²SCAN", "starting_structure": "a calculated one from the Materials Project"}, "values": {"host_band_gap_eV": 4.68, "stable_charges": [0, -3, -4], "further_charges_may_be_stable": true, "transition_levels": [{"charges": "0/-3", "above_valence_band_eV": null, "below_conduction_band_eV": null}, {"charges": "-3/-4", "above_valence_band_eV": 1.95, "below_conduction_band_eV": 2.74, "kind": "hole localised at the defect"}], "formation_energy_with_fermi_level_at_valence_band_top_eV": {"0": 5.58, "-1": 7.1, "-2": 8.59, "-3": 9.75, "-4": 11.7}, "formation_energy_with_fermi_level_in_mid_gap_eV": 2.33, "growth_for_these_energies": {"favours_the_defect": "most", "chemical_potentials_from_elements_at_0_K_eV": {"Zr": -10.16}, "in_equilibrium_with": ["O₂ gas at 1000 K and 1 bar", "solid Ba₂ZrO₄ from the Materials Project"]}, "opposite_growth": {"chemical_potentials_from_elements_at_0_K_eV": {"Zr": -0.88}, "in_equilibrium_with": ["elemental Ba", "solid Ba₄Zr₃O₁₀ from Alexandria"], "adds_to_formation_energy_eV": 9.29}, "unpaired_electrons": {"0": 0, "-3": 1, "-4": 0}, "capture_of_a_carrier": {"charge_before": -3, "captures": "electron", "zero_phonon_line_eV": 2.74, "relaxation_energy_eV": 0.85, "mean_phonon_energy_meV": 37, "huang_rhys_factor": 23.0, "classical_barrier_to_nonradiative_capture_eV": 1.05, "emission_peak_if_radiative_eV": 1.89, "emission_width_at_300_K_eV": 0.53}}, "ground_state": {"method": "r²SCAN", "program": "our DFT code", "energy_above_hull_meV_per_atom": 0, "magnetic_order": "none"}, "notes_on_the_results": {"notes": ["Aligned by the mean electrostatic potential, HSE06's valence-band top lies 0.72 eV below r²SCAN's, and its conduction-band bottom 0.28 eV above r²SCAN's, whose gap is 3.69 eV with the supercell's settings. Unless it is said below, a deep level stays put while those edges move, so its depth changes by that edge's shift.", "The level (0/−3) isn't settled, since if the localised hole comes out too deep, it comes out too near the valence band. The crossing (0/−4) doesn't depend on that, and lies 1.53 eV above the valence-band top. At the level (−3/−4) the hole is localised on a single O (one with 5 Ba neighbours). Its energy is taken from the orbital that it empties, in the distorted cell with that orbital filled, since r²SCAN would spread it out, and moves with the valence-band top from r²SCAN to HSE06.", "At a charge of −4, its 6 nearest O (at first 2.09 to 2.13 Å away) move by 0.1 to 0.4 Å outwards. At a charge of 0, one O atom nearby moves 1.8 Å, into the empty site, and then has 2 O at 1.48 Å. At a charge of +2, one O atom nearby moves 1.4 Å, and then has 1 O at 1.39 Å, while one other O atom moves 1.2 Å towards the site, and 4 atoms have between them formed 2 O–O bonds of 1.38 Å. At a charge of −3 the defect has the localised hole. 81% of its orbital is on one O, with 12% on one Ba nearby. The O's 5 bonds to Ba, of 2.44 to 2.73 Å, lengthen by between 0.03 and 0.16 Å.", "At a charge of −2 it or the atoms near it can rearrange, but the best such structure that was found misses being stable by 0.23 eV where it comes nearest: one O atom nearby moves 2.9 Å, and then has 1 O at 1.46 Å.", "At a charge of −3 the defect can capture an electron from the conduction-band bottom, which frees 2.74 eV. The atoms then move, by 4.3 amu^½ Å in mass-weighted distance, and give 0.85 eV to phonons, so the emission peaks at 1.89 eV. Of that relaxation, 0.24 eV is the correction for the cell's size, mostly for the ions' polarisation beyond it. The motion and its forces are only those within the cell. By the forces that set off that motion, the phonons' mean energy is 37 meV, and so the Huang–Rhys factor is 23. That makes the band 0.42 eV wide at half its height in the cold, and 0.53 eV at 300 K. The two states' parabolas cross 1.0 eV up, which is the classical barrier to capture without light. Any error in HSE06's gap passes into these energies. Stiff modes rule the phonons' mean energy, so the Huang–Rhys factor is a lower bound. In our tests in GaN, this method's emission peaks were 0.15 to 0.9 eV too low.", "These further numbers aren't settled. A state at a charge of +1 isn't counted, since this method can't put a further, loosely held hole on the same footing as the trapped first one. If it is counted, then by r²SCAN's own states, at +2, +1, 0, −1, −2, −3 and −4, without the trapped one, the metastable (+2/+1) lies 1.03 eV above the valence-band top.", "At a charge of +2, but for the move of the valence-band top to HSE06's, holes are bound hardly more deeply than in the perfect crystal, if at all, and may lie on the host. So that charge isn't counted. By this method a hole also traps itself in the perfect crystal, by 0.53 eV, so no more than the rest of its depth binds it to the defect. Whether a charge more positive than 0 is stable isn't known, since that turns on an energy that this method can't give.", "These numbers aren't settled, and are only for information. With the Fermi level at the valence-band top, the formation energy came out at 3.53 eV at a charge of +2. Counted from the valence-band top, the runs put the level (+2/0) at 1.02 eV and the level (0/−3) at 1.39 eV.", "O₂ is taken as no richer than at 1000 K and 1 bar, and all else is at 0 K. With the Fermi level less than 1.76 eV below the conduction-band bottom its energy is below zero, so it would form until it had pushed the Fermi level back.", "Only the nearest neighbours are listed, so longer bonds may be left out. HSE06 often makes so wide a gap too narrow, by a few tenths of an eV or, in the widest, by over 2 eV, so levels may lie further from one edge or both than is given, and one just inside the true gap may be missed. The edges' error also passes into the formation energies of charged states, and of those with a shallow or localised carrier."]}, "run_times": {"this_property": ["Our DFT code, r²SCAN single point (12 atoms, 64 k-points): 7 s on 4 vCPUs (Intel Xeon 6975P-C).", "Our DFT code, HSE06 single point with band energies (12 atoms, 25 k-points, bands at 5 k-points): 49 s on 16 vCPUs (AMD EPYC).", "Our DFT code, r²SCAN single point with band energies (12 atoms, 147 k-points, bands at 4 k-points): 11 s on 4 vCPUs (AMD EPYC).", "Our DFT code, r²SCAN DFPT Γ-point phonons, permittivity and Born charges with their ground state (12 atoms, 64 k-points, further k-points of its own for the field's response): 58 s on 4 vCPUs (AMD EPYC).", "pydefect, finite-size charge corrections, 56 runs: 2 to 4 s each on 4 vCPUs, summing to 2.3 min.", "Its runs, timed or not, include those on the perfect crystal, and any on an element, but not those behind its hull of competing phases."]}}